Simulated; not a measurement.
{"material": "amorphous SiO₂/largely crystalline HfO₂ with an oxide layer of 50% Hg and 50% Ta", "family": "dipole layers between amorphous silica and largely crystalline hafnia", "design": {"dopant": "Hg", "codopant": "Ta", "share": 50}, "added_cations_1e14_per_cm2": {"Hg": 3.63, "Ta": 3.63}, "method": "Learned potentials made this structure. NEP89 quenched the two films, and PET-MAD relaxed them, and then, with every mass set to 25 u, melted the middle of the stack at 5000 K, held it at 3200 K for 4.5 ps, cooled it to 1400 K in 9 ps and then to 100 K, and relaxed it. r²SCAN at 500 eV (PAW, Γ point, dipole correction) then relaxed it for up to 12 steps, towards 0.12 eV/Å. Atoms tagged 0 stayed where the potentials put them, and those tagged 2 moved as one body. The undoped stacks' and crystalline oxides' values were calculated beforehand in the DFT code, with the same PAW files. A threshold shift is the vacuum step of a blank, which is the same stack with a layer of HfO₂, less this stack's.", "check_against_measurements": "This method missed its check: for six elements, differences between mean shifts were 0.32 V off, where 0.25 was allowed and predicting no change gives 0.44. That supports a large change's direction, and not its size. The other quantities are unchecked. No measured shift was compared for Hg.", "limits": "There is no silicon channel, gate metal or fixed charge, and the layer was put at the interface by hand. The potentials have no explicit long-range electrostatics. PET-MAD's energies favour large dipoles more than r²SCAN's do, so it probably exaggerates differences between layers. The slab's free faces can set its gap. The melt's height is fixed by an assumed volume for each oxide, which the added thickness mostly repeats.", "note": "This is one small glass. Its step scatters from glass to glass by 0.6 to 1.2 V, depending on the layer, so only the mean of many is a prediction. A state's shares are as the DFT code divides it among the atoms, and another division would give other shares.", "zero_of_the_shifts": "The blank only adds HfO₂ to HfO₂, which should shift nothing, yet its vacuum step lies 0.26 ± 0.05 V from that of the stack with no layer, for an unknown cause. So the zero of these shifts is unsure by about that much, and those from the blank were mostly more negative than the measured ones.", "r2SCAN": {"vacuum_step_hafnia_less_silica_eV": -1.669, "slab_gap_eV": 3.364, "highest_filled_state_shares": {"O": 0.73, "Si": 0.0, "Hf": 0.01, "Ta": 0.01, "Hg": 0.25}, "lowest_empty_state_shares": {"O": 0.41, "Si": 0.0, "Hf": 0.03, "Ta": 0.05, "Hg": 0.51}, "threshold_shift_V": -0.33, "largest_force_left_eV_per_angstrom": 0.103, "dopants": {"Hg": {"effective_coordination_number": 1.78, "oxygen_bond_angstrom": 2.145, "share_of_its_oxygens_on_Si": 0.0, "share_of_its_oxygens_on_Hf": 0.57}, "Ta": {"effective_coordination_number": 4.78, "oxygen_bond_angstrom": 1.924, "share_of_its_oxygens_on_Si": 0.0, "share_of_its_oxygens_on_Hf": 0.83}}, "Si_O_Si_bridges": 46, "oxygens_on_one_Si": 4, "O_O_bonds": 1}, "HSE06_on_that_structure": {"vacuum_step_hafnia_less_silica_eV": -1.776, "slab_gap_eV": 4.33}, "structure_from_the_learned_potentials": {"cell_angstrom": [10.5, 10.5, 29.0], "elements": "O O O O Si O O Si O O O Si O O Si O O Si O O O O O O O O O O Si O Si O Si O O Si O Si O O O O Si O Si O O Si O O Si Si Si O O Si O O O O O Si Si O Si Si O Si Si Si O O O O O O O O O O O Hf Hf O Hf Hf O O O O O O O O O O O O O Hf O Hf O Hf O O O Hf O O O O Hf O O O O O Hf O Hf O Hf Hf Hf Hf Hf Hf Hf Hf O O O Hf Hf O O Hf O O O Hf O Hf Ta O Hg O O Hg O O Hg Ta O O O O Ta Ta O O O O O Hg", "tags": "1011110101001111001100110100100110001000100101010101011100000001010010011121111122212121112221212222221212111222111122121121111121221222222211121111111111111111111111", "positions_angstrom": [[1.141, 1.889, 9.743], [8.316, 8.392, 5.236], [3.916, 4.011, 11.429], [0.751, 0.144, 11.723], [1.093, 1.699, 11.36], [8.834, 4.637, 12.348], [6.318, 6.711, 5.058], [3.984, 2.387, 11.326], [1.421, 1.264, 5.311], [6.45, 0.583, 10.198], [6.534, 1.057, 5.736], [5.37, 5.598, 5.749], [4.514, 9.368, 10.086], [4.442, 5.059, 9.243], [8.948, 7.58, 10.597], [10.464, 2.675, 11.943], [9.181, 1.003, 5.378], [1.27, 0.757, 8.608], [6.828, 0.063, 12.882], [7.914, 2.218, 11.615], [0.269, 9.429, 5.512], [5.67, 9.144, 5.544], [8.125, 7.156, 11.924], [3.244, 7.407, 8.932], [2.613, 5.385, 7.352], [6.355, 5.022, 11.022], [7.86, 4.992, 7.914], [8.038, 2.604, 7.094], [4.733, 5.257, 10.81], [3.978, 0.631, 5.512], [2.709, 4.539, 5.968], [9.267, 6.294, 9.703], [3.651, 8.038, 10.383], [3.137, 3.019, 6.265], [5.168, 0.045, 7.81], [8.206, 8.943, 8.136], [1.215, 9.803, 9.329], [0.126, 0.5, 5.895], [1.202, 4.577, 5.376], [2.591, 0.856, 7.681], [2.555, 1.975, 11.99], [9.595, 8.329, 7.558], [6.825, 8.054, 5.819], [4.336, 6.796, 11.201], [2.78, 1.459, 6.18], [4.098, 1.557, 9.893], [8.992, 4.563, 5.574], [7.822, 5.819, 12.836], [10.44, 6.802, 5.584], [5.295, 1.951, 12.15], [10.389, 5.257, 6.057], [1.021, 9.292, 10.858], [3.793, 6.082, 8.193], [10.334, 8.247, 11.077], [9.27, 3.73, 9.838], [6.678, 1.171, 11.721], [3.939, 5.173, 5.08], [8.042, 10.459, 7.571], [7.034, 8.044, 7.448], [0.086, 0.824, 7.507], [4.993, 6.322, 7.15], [9.786, 8.22, 5.942], [7.77, 4.099, 6.564], [8.168, 8.726, 9.731], [9.235, 4.966, 8.783], [5.043, 0.268, 9.434], [6.305, 4.276, 5.906], [5.329, 0.082, 6.187], [9.065, 3.335, 11.413], [7.97, 1.132, 6.459], [10.423, 5.112, 7.691], [2.369, 8.492, 11.271], [4.818, 5.199, 18.298], [5.324, 2.54, 18.009], [5.896, 7.132, 23.888], [10.08, 7.142, 20.31], [4.678, 3.59, 20.244], [10.081, 3.618, 20.282], [5.217, 0.194, 20.147], [2.368, 5.273, 18.329], [8.658, 1.881, 22.126], [1.938, 8.878, 23.515], [4.525, 0.129, 22.415], [5.77, 7.54, 17.811], [9.772, 3.631, 22.415], [6.224, 5.439, 19.781], [5.937, 5.375, 21.932], [6.532, 8.664, 14.991], [6.285, 5.258, 12.501], [8.482, 7.482, 16.721], [8.338, 7.127, 23.941], [3.086, 0.128, 23.939], [3.409, 5.379, 22.127], [5.084, 0.217, 16.744], [0.645, 7.13, 23.887], [2.09, 3.578, 19.948], [5.896, 3.628, 23.89], [0.688, 8.877, 21.93], [3.086, 3.628, 23.943], [1.938, 5.378, 23.515], [8.337, 0.128, 23.939], [7.19, 8.877, 23.516], [10.022, 0.176, 20.265], [1.938, 1.876, 23.515], [10.044, 5.402, 18.379], [0.686, 5.379, 21.928], [2.048, 7.262, 19.678], [0.92, 8.898, 19.871], [4.748, 7.005, 20.282], [3.409, 1.88, 22.126], [8.66, 8.878, 22.126], [8.658, 5.38, 22.125], [8.738, 7.208, 18.662], [7.334, 3.705, 20.047], [3.813, 10.215, 13.934], [3.223, 6.95, 16.428], [8.337, 3.63, 23.942], [5.936, 1.87, 21.933], [3.684, 6.953, 18.408], [0.686, 1.87, 21.931], [6.717, 6.963, 16.069], [7.578, 1.473, 18.762], [7.189, 1.877, 23.517], [5.919, 8.717, 19.681], [5.592, 10.427, 14.529], [0.927, 5.397, 19.807], [1.003, 1.838, 19.764], [8.796, 3.76, 18.598], [4.523, 3.63, 22.419], [6.056, 2.041, 19.892], [3.086, 7.128, 23.94], [5.937, 8.876, 21.932], [2.053, 0.039, 19.627], [9.775, 0.129, 22.413], [7.189, 5.378, 23.517], [3.409, 8.878, 22.125], [0.646, 3.63, 23.884], [4.524, 7.13, 22.416], [5.896, 0.13, 23.888], [0.645, 0.129, 23.887], [7.938, 3.244, 16.784], [9.058, 0.084, 18.351], [2.438, 5.604, 14.0], [9.775, 7.129, 22.413], [3.501, 0.091, 17.869], [6.143, 1.835, 15.018], [8.653, 8.705, 14.427], [2.752, 1.907, 18.255], [10.226, 8.882, 18.277], [1.222, 7.214, 14.0], [8.177, 0.484, 16.476], [7.869, 6.215, 14.368], [1.93, 0.376, 14.432], [3.508, 3.697, 18.49], [5.373, 5.61, 15.215], [7.7, 9.244, 18.928], [0.149, 8.876, 14.027], [3.34, 3.828, 16.467], [6.742, 1.849, 16.754], [3.573, 5.406, 15.48], [7.586, 5.461, 18.242], [3.983, 8.964, 18.754], [10.178, 1.939, 18.248], [2.289, 9.977, 16.77], [7.285, 7.121, 20.144], [10.098, 1.094, 15.281]]}, "structure_after_r2SCAN": {"cell_angstrom": [10.5, 10.5, 29.0], "elements": "O O O O Si O O Si O O O Si O O Si O O Si O O O O O O O O O O Si O Si O Si O O Si O Si O O O O Si O Si O O Si O O Si Si Si O O Si O O O O O Si Si O Si Si O Si Si Si O O O O O O O O O O O Hf Hf O Hf Hf O O O O O O O O O O O O O Hf O Hf O Hf O O O Hf O O O O Hf O O O O O Hf O Hf O Hf Hf Hf Hf Hf Hf Hf Hf O O O Hf Hf O O Hf O O O Hf O Hf Ta O Hg O O Hg O O Hg Ta O O O O Ta Ta O O O O O Hg", "tags": "1011110101001111001100110100100110001000100101010101011100000001010010011121111122212121112221212222221212111222111122121121111121221222222211121111111111111111111111", "positions_angstrom": [[1.197, 1.885, 9.748], [8.316, 8.392, 5.236], [4.048, 3.974, 11.438], [0.802, 0.144, 11.721], [1.179, 1.686, 11.364], [8.962, 4.643, 12.233], [6.318, 6.711, 5.058], [4.091, 2.352, 11.327], [1.421, 1.264, 5.311], [6.528, 0.582, 10.129], [6.534, 1.057, 5.736], [5.37, 5.598, 5.749], [4.585, 9.359, 10.096], [4.468, 5.082, 9.258], [8.973, 7.588, 10.583], [10.553, 2.672, 11.935], [9.181, 1.003, 5.378], [1.27, 0.757, 8.608], [7.096, 0.009, 12.742], [7.992, 2.234, 11.532], [0.269, 9.429, 5.512], [5.67, 9.144, 5.544], [8.199, 7.173, 11.933], [3.272, 7.415, 8.937], [2.613, 5.385, 7.352], [6.429, 5.098, 11.057], [7.86, 4.992, 7.914], [8.038, 2.604, 7.094], [4.799, 5.265, 10.82], [3.978, 0.631, 5.512], [2.709, 4.539, 5.968], [9.263, 6.289, 9.7], [3.704, 8.039, 10.382], [3.137, 3.019, 6.265], [5.168, 0.045, 7.81], [8.206, 8.943, 8.136], [1.236, 9.805, 9.327], [0.126, 0.5, 5.895], [1.202, 4.577, 5.376], [2.591, 0.856, 7.681], [2.654, 1.94, 11.988], [9.595, 8.329, 7.558], [6.825, 8.054, 5.819], [4.364, 6.794, 11.218], [2.78, 1.459, 6.18], [4.163, 1.547, 9.886], [8.992, 4.563, 5.574], [8.004, 5.805, 12.819], [10.44, 6.802, 5.584], [5.399, 1.868, 12.136], [10.389, 5.257, 6.057], [1.06, 9.291, 10.858], [3.793, 6.082, 8.193], [10.369, 8.25, 11.03], [9.354, 3.698, 9.779], [6.8, 1.144, 11.65], [3.939, 5.173, 5.08], [8.042, 10.459, 7.571], [7.034, 8.044, 7.448], [0.086, 0.824, 7.507], [4.993, 6.322, 7.15], [9.786, 8.22, 5.942], [7.77, 4.099, 6.564], [8.171, 8.723, 9.729], [9.235, 4.966, 8.783], [5.097, 0.259, 9.426], [6.305, 4.276, 5.906], [5.329, 0.082, 6.187], [9.165, 3.316, 11.353], [7.97, 1.132, 6.459], [10.423, 5.112, 7.691], [2.421, 8.506, 11.26], [5.412, 5.282, 18.134], [5.894, 2.578, 17.884], [6.55, 7.226, 23.743], [10.72, 7.24, 20.168], [5.315, 3.698, 20.107], [10.699, 3.708, 20.119], [5.824, 0.292, 19.999], [2.961, 5.359, 18.209], [9.313, 1.974, 21.981], [2.593, 8.971, 23.369], [5.179, 0.222, 22.27], [6.351, 7.62, 17.725], [10.426, 3.724, 22.27], [6.829, 5.544, 19.603], [6.591, 5.469, 21.787], [7.136, 8.575, 14.964], [6.426, 5.291, 12.547], [9.124, 7.578, 16.579], [8.992, 7.22, 23.795], [3.74, 0.222, 23.794], [4.064, 5.472, 21.982], [5.703, 0.241, 16.686], [1.299, 7.224, 23.741], [2.709, 3.684, 19.856], [6.55, 3.722, 23.745], [1.342, 8.97, 21.784], [3.74, 3.722, 23.797], [2.592, 5.472, 23.369], [8.991, 0.221, 23.793], [7.845, 8.971, 23.37], [10.655, 0.276, 20.112], [2.593, 1.97, 23.369], [10.627, 5.493, 18.241], [1.341, 5.472, 21.783], [2.665, 7.357, 19.533], [1.561, 9.0, 19.731], [5.376, 7.079, 20.142], [4.063, 1.973, 21.981], [9.315, 8.971, 21.98], [9.312, 5.473, 21.979], [9.387, 7.327, 18.514], [7.958, 3.825, 19.819], [4.35, 9.936, 13.987], [3.756, 6.999, 16.294], [8.991, 3.723, 23.797], [6.591, 1.964, 21.787], [4.283, 7.05, 18.25], [1.34, 1.963, 21.785], [7.368, 6.806, 16.098], [8.184, 1.527, 18.634], [7.843, 1.97, 23.371], [6.54, 8.8, 19.538], [6.13, 10.276, 14.515], [1.531, 5.494, 19.668], [1.609, 1.95, 19.622], [9.412, 3.836, 18.393], [5.178, 3.723, 22.273], [6.677, 2.135, 19.741], [3.74, 7.222, 23.795], [6.591, 8.97, 21.787], [2.698, 0.14, 19.561], [10.429, 0.223, 22.268], [7.843, 5.472, 23.371], [4.063, 8.972, 21.98], [1.3, 3.724, 23.739], [5.178, 7.224, 22.27], [6.55, 0.223, 23.743], [1.299, 0.222, 23.741], [8.484, 3.292, 16.631], [9.673, 0.171, 18.21], [3.04, 5.508, 13.858], [10.429, 7.223, 22.268], [4.115, 0.191, 17.825], [6.73, 1.753, 14.876], [9.203, 8.621, 14.326], [3.314, 2.0, 18.173], [10.854, 8.978, 18.141], [1.762, 7.064, 13.835], [8.762, 0.518, 16.352], [8.328, 6.126, 14.336], [2.465, 0.139, 14.34], [4.098, 3.781, 18.378], [5.921, 5.606, 15.172], [8.325, 9.324, 18.794], [0.685, 8.718, 13.834], [3.886, 3.859, 16.382], [7.315, 1.859, 16.6], [4.124, 5.428, 15.385], [8.139, 5.594, 17.956], [4.578, 9.041, 18.665], [10.773, 2.049, 18.097], [2.894, 10.072, 16.743], [7.931, 7.184, 19.978], [10.623, 0.94, 15.068]]}, "run_times": ["melt and quench of 2 cells with the learned potential PET-MAD, 64 runs (166 atoms): 2,967 to 5,848 s each on 4 vCPUs (AMD EPYC, Intel Xeon).", "r²SCAN relaxation, 120 runs (166 atoms): 178 to 1,209 s each on 16 vCPUs (AMD EPYC, Intel Xeon).", "HSE06 single point, 3 runs (166 atoms): 631 to 930 s each on 16 vCPUs (AMD EPYC, Intel Xeon)."]}